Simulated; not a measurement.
{"formula": "K2OsO3", "space_group": "P6_3/m", "property": "relaxed structure and formation energy", "method": {"name": "r²SCAN", "program": "dft", "known_error": "On oxides and halides in our tests, it missed measured formation enthalpies by 0.07 eV per atom and volumes by 1% on average. Its competing phases and elements may have used any of our builds. Put on one zero, their energies agreed within 0.13 meV per atom in nine of ten, but about one magnetic run in fifty ended in another state."}, "notes": ["A learned potential took the relaxation's first steps, and DFT finished it. No distortion of lower symmetry was looked for, except any that an order of spins or orbitals brings, so the crystal may be unstable against one.", "The values with spin–orbit coupling rest on a further run, with no atom moved and the spins started along c. All the others leave it out.", "The hull is built from a list of measured and predicted phases of these elements, in the same method. Most of those were relaxed by a learned potential and then loosely by DFT, which in a few left the potential's cell as it was.", "In our tests the cohesive energies of 22 transition metals missed by 0.4 eV per atom on average, and a compound carries its elements' errors in proportion.", "A label such as K1 counts that element's sites, in the structure's order.", "The formation energy is relative to bcc K, hcp Os and O₂ molecules.", "Our list of phases has no other structure of this formula, so none was compared.", "With spin–orbit coupling a gap in r²SCAN is usually too narrow, so it needn't be nearer the real one than the gap without.", "The magnetic orders were compared without spin–orbit coupling, which is strong on Os, and can change which is lowest.", "r²SCAN can choose the wrong magnetic order, or give one to a crystal that really has none."], "caution": "Some of these results are doubtful; see the notes after them.", "structure": {"cell": {"a": 6.404, "c": 7.224}, "sites": [["K", "2b", 0, 0, 0], ["K", "2c", "1/3", "2/3", 0.25], ["Os", "2d", "2/3", "1/3", 0.25], ["O", "6h", 0.3585, 0.101, 0.25]], "relaxed_in": "r²SCAN", "before_relaxation": {"source": "a calculated one from the Open Quantum Materials Database", "space_group": "P6_3/m", "cell": {"a": 6.402, "c": 7.039}, "sites": [["K", "2b", 0, 0, 0], ["K", "2c", "1/3", "2/3", 0.25], ["Os", "2d", "2/3", "1/3", 0.25], ["O", "6h", 0.3564, 0.0967, 0.25]]}}, "values": {"formation_energy_eV_per_atom": -1.441, "energy_above_hull_meV_per_atom": 43, "cohesive_energy_eV_per_atom": 4.5, "band_gap_eV": 1.91, "gap_is_direct": false, "least_direct_gap_eV": 1.93, "density_g_per_cm3": 4.1, "volume_Å3_per_atom": 21.38, "magnetic_order": "antiferromagnetic", "kind_of_order_is_decided_in_this_method": true, "net_moment_μB_per_formula_unit": 0.0, "formation_energy_with_spin_orbit_eV_per_atom": -1.432, "band_gap_with_spin_orbit_eV": 1.61, "dimensions_of_bonding": 3, "is_polar": false, "nearest_neighbours_Å": {"Os–O": 1.78, "K–O": 2.7}, "neighbours": {"K1": "6 O at 2.73 Å [KO₆ octahedron, angles 81 to 99°]", "K2": "3 O at 2.70 Å [KO₃ trigonal plane]", "Os": "3 O at 1.78 Å [OsO₃ trigonal plane]", "O": "1 Os at 1.78 Å and 3 K (1 at 2.70 and 2 at 2.73 Å)"}, "shortest_distances_of_other_pairs_Å": {"K–K": 3.61, "K–Os": 3.61}, "lowest_mixture_of_other_formulas": [{"formula": "K4OsO5", "space_group": "P-1", "share_of_atoms": 0.556, "formation_energy_eV_per_atom": -1.57, "structure_is_by_analogy": true}, {"formula": "K2OsO4", "space_group": "Amm2", "share_of_atoms": 0.389, "formation_energy_eV_per_atom": -1.574, "structure_is_from": "our own calculations"}, {"formula": "Os", "share_of_atoms": 0.056}], "energy_above_that_mixture_meV_per_atom": 43}, "notes_on_the_results": {"notes": ["The relaxed crystal is itself among the listed phases, one from OQMD.", "The band gap is indirect, from H to A. The least direct gap lies at L.", "Without a U, the gap in r²SCAN of a compound with moments on an open d shell can be several times too narrow."]}, "run_times": {"relaxation_and_ground_state": ["The learned potential PET-MAD, first guess at the structure, which DFT may not use (12 atoms): 10 s on 4 vCPUs (Intel Xeon).", "r²SCAN single point, 6 runs (12 atoms): from 7 s (4×4×4 k-mesh, light settings) to 55 s (180 k-points, spin-polarised) on 4 vCPUs (Intel Xeon), summing to 2.4 min.", "r²SCAN single point, 4 runs (24 atoms, 32 k-points, spin-polarised, light settings): 5 to 17 s each on 16 vCPUs (Intel Xeon), summing to 47 s.", "r²SCAN relaxation (12 atoms, 4×4×4 k-mesh, spin-polarised, 5 steps): 5 s on 16 vCPUs (Intel Xeon).", "r²SCAN single point with band energies, 2 runs (12 atoms, 180 k-points, spin-polarised): 14 s (bands at 44 k-points) and 19 s (bands at 66 k-points) on 16 vCPUs (Intel Xeon).", "r²SCAN single point with band energies (12 atoms, 3×3×3 k-mesh, bands at 10 k-points, spin-polarised): 29 s on 4 vCPUs (Intel Xeon).", "r²SCAN+SOC single point with band energies, 2 runs (12 atoms, 3×3×3 k-mesh): 11 s (bands at 10 k-points) and 17 s (with a search for the band edges over many further k-points) on 16 vCPUs (Intel Xeon).", "Together these used 42 vCPU-minutes."]}}